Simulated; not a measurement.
{"formula": "LaAsS", "space_group": "Pnma", "property": "relaxed structure and formation energy", "method": {"name": "r²SCAN", "program": "dft", "known_error": "On compounds other than oxides and halides in our tests, it missed measured formation enthalpies by 0.06 eV per atom and volumes by 1.6% on average. Its competing phases and elements may have used any of our builds. Put on one zero, their energies agreed within 0.13 meV per atom in nine of ten, but about one magnetic run in fifty ended in another state."}, "notes": ["A learned potential took the relaxation's first steps, and DFT finished it. No distortion of lower symmetry was looked for, except any that an order of spins or orbitals brings, so the crystal may be unstable against one.", "The hull is built from a list of measured and predicted phases of these elements, in the same method. Most of those were relaxed by a learned potential and then loosely by DFT, which in a few left the potential's cell as it was.", "A label such as La1 counts that element's sites, in the structure's order.", "A crystal with this formula and space group has been made, but this one began from another, predicted structure, and needn't have the same arrangement of atoms."], "caution": "Some of these results are doubtful; see the notes after them.", "structure": {"cell": {"a": 5.751, "b": 5.74, "c": 17.665}, "sites": [["La", "4c", 0.0099, 0.25, 0.1439], ["La", "4c", 0.4893, 0.25, 0.8501], ["As", "8d", 0.213, 0.0332, 0.5021], ["S", "4c", 0.0087, 0.25, 0.3123], ["S", "4c", 0.4926, 0.25, 0.6831]], "relaxed_in": "r²SCAN", "before_relaxation": {"source": "a guess, made by putting other elements into another crystal's structure, and relaxing or resizing it with learned potentials", "space_group": "Pnma", "cell": {"a": 5.758, "b": 5.736, "c": 17.707}, "sites": [["La", "4c", 0.0059, 0.25, 0.1426], ["La", "4c", 0.492, 0.25, 0.8507], ["As", "8d", 0.2149, 0.0324, 0.5023], ["S", "4c", 0.0047, 0.25, 0.313], ["S", "4c", 0.4952, 0.25, 0.6822]]}}, "values": {"formation_energy_eV_per_atom": -1.906, "energy_above_hull_meV_per_atom": 0, "cohesive_energy_eV_per_atom": 5.16, "band_gap_eV": 0.49, "gap_is_direct": true, "least_direct_gap_eV": 0.49, "density_g_per_cm3": 5.6, "volume_Å3_per_atom": 24.3, "magnetic_order": "none", "dimensions_of_bonding": 3, "is_polar": false, "nearest_neighbours_Å": {"As–As": 2.48, "La–S": 2.92}, "neighbours": {"La1": "5 S (2 at 2.95, 2 at 2.97 and 1 at 2.98 Å) and 4 As (2 at 3.33 and 2 at 3.38 Å)", "La2": "5 S (1 at 2.92 and 4 at 2.95 Å) and 4 As (2 at 3.16 and 2 at 3.35 Å)", "As": "2 As at 2.48 and 2.49 Å (99° apart) and 4 La at 3.16 to 3.38 Å", "S1": "5 La (2 at 2.95, 2 at 2.97 and 1 at 2.98 Å)", "S2": "5 La (1 at 2.92 and 4 at 2.95 Å)"}, "lowest_mixture_of_other_formulas": [{"formula": "La2S3", "space_group": "Pnma", "share_of_atoms": 0.556, "formation_energy_eV_per_atom": -2.517, "structure_is_from": "the Materials Project"}, {"formula": "LaAs2", "space_group": "P2_1/c", "share_of_atoms": 0.333, "formation_energy_eV_per_atom": -1.237, "structure_is_from": "the Materials Project"}, {"formula": "As", "share_of_atoms": 0.111}], "energy_above_that_mixture_meV_per_atom": -95}, "notes_on_the_results": {"notes": ["With a gap as narrow as this crystal's, r²SCAN can put the wrong valley lowest, as it does in Ge.", "Through its 4 As and 5 S, each La shares faces with 4 La, edges with 8 La, and corners with 4 La.", "The formation energy is relative to double hcp La, black As (not its usual form) and orthorhombic S₈.", "Learned potentials relaxed some other structures of this formula and put them higher, and DFT didn't calculate them, so one may still be lower. The nearest is in space group P4/nmm, and is estimated to lie about 40 meV per atom higher.", "The relaxed crystal is itself among the listed phases.", "No moments survive from a start with parallel spins.", "The band gap is direct, at the zone-boundary point k = (0.5, 0, 0). The valence bands are as high at the zone-boundary point k = (0.5, 0, 0.5), to within 0.01 eV. Here k is in the reciprocal axes of the conventional cell.", "In r²SCAN, a gap as narrow as this crystal's is often half the real one, or less."]}, "run_times": {"relaxation_and_ground_state": ["The learned potential PET-MAD, first guess at the structure, which DFT may not use (24 atoms): 11 s on 4 vCPUs (AMD EPYC).", "r²SCAN single point (24 atoms, 18 k-points, spin-polarised): 27 s on 4 vCPUs (AMD EPYC).", "r²SCAN single point, 2 runs (24 atoms): 8 s (80 k-points) and 18 s (96 k-points) on 16 vCPUs (AMD EPYC).", "r²SCAN relaxation (24 atoms, 32 k-points, 5 steps): 18 s on 16 vCPUs (AMD EPYC).", "r²SCAN single point with band energies, 3 runs (24 atoms, 36 k-points): from 13 s (bands at 10 k-points) to 31 s (bands at 69 k-points) on 16 vCPUs (AMD EPYC), summing to 59 s.", "Together these used 30 vCPU-minutes."]}}